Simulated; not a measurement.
{"formula": "Al4GeO8", "space_group": "C2/m", "property": "relaxed structure and formation energy", "method": {"name": "r²SCAN", "program": "dft", "known_error": "On oxides and halides in our tests, it missed measured formation enthalpies by 0.07 eV per atom and volumes by 1% on average. Its competing phases and elements may have used any of our builds. Put on one zero, their energies agreed within 0.13 meV per atom in nine of ten, but about one magnetic run in fifty ended in another state."}, "notes": ["A learned potential took the relaxation's first steps, and DFT finished it. No distortion of lower symmetry was looked for, except any that an order of spins or orbitals brings, so the crystal may be unstable against one.", "The hull is built from a list of measured and predicted phases of these elements, in the same method. Most of those were relaxed by a learned potential and then loosely by DFT, which in a few left the potential's cell as it was.", "A label such as Al1 counts that element's sites, in the structure's order.", "The formation energy is relative to fcc Al, diamond Ge and O₂ molecules.", "Our list of phases has no other structure of this formula, so none was compared.", "The gap in r²SCAN is typically 20 to 30% too narrow, by our tests."], "structure": {"cell": {"a": 11.731, "b": 2.911, "c": 9.144, "beta": 124.61}, "sites": [["Al", "4i", 0.2396, 0, 0.6357], ["Al", "4i", 0.4622, 0, 0.2856], ["Ge", "2a", 0, 0, 0], ["O", "4i", 0.1072, 0, 0.69], ["O", "4i", 0.1651, 0, 0.2205], ["O", "4i", 0.3557, 0, 0.5403], ["O", "4i", 0.4386, 0, 0.0773]], "relaxed_in": "r²SCAN", "before_relaxation": {"source": "a calculated one, made by putting other elements into a structure from the Materials Project or the Crystallography Open Database and relaxing it with the learned potential PET-OMat", "space_group": "C2/m", "cell": {"a": 11.853, "b": 2.939, "c": 9.245, "beta": 124.53}, "sites": [["Al", "4i", 0.2396, 0, 0.6362], ["Al", "4i", 0.4632, 0, 0.2862], ["Ge", "2a", 0, 0, 0], ["O", "4i", 0.1074, 0, 0.6913], ["O", "4i", 0.1653, 0, 0.2216], ["O", "4i", 0.3556, 0, 0.5393], ["O", "4i", 0.4375, 0, 0.0767]]}}, "values": {"formation_energy_eV_per_atom": -2.956, "energy_above_hull_meV_per_atom": 16, "cohesive_energy_eV_per_atom": 6.11, "band_gap_eV": 4.8, "gap_is_direct": false, "least_direct_gap_eV": 4.86, "density_g_per_cm3": 3.99, "volume_Å3_per_atom": 9.88, "magnetic_order": "none", "dimensions_of_bonding": 3, "is_polar": false, "nearest_neighbours_Å": {"Al–O": 1.74, "Ge–O": 1.84}, "neighbours": {"Al1": "6 O at 1.85 to 1.99 Å [AlO₆ octahedron, angles 80 to 104°]", "Al2": "4 O (2 at 1.74, 1 at 1.76 and 1 at 1.80 Å) [AlO₄ tetrahedron, angles 107 to 113°]", "Ge": "6 O (2 at 1.84 and 4 at 1.93 Å) [GeO₆ octahedron, angles 82 to 98°]", "O1": "3 Al (2 at 1.74 and 1 at 1.88 Å)", "O2": "1 Ge at 1.84 Å and 2 Al at 1.85 Å", "O3": "4 Al (1 at 1.80, 2 at 1.98 and 1 at 1.99 Å)", "O4": "1 Al at 1.76 Å and 2 Ge at 1.93 Å"}, "shortest_distances_of_other_pairs_Å": {"Al–Al": 2.91, "Ge–Ge": 2.91, "Al–Ge": 3.23}, "lowest_mixture_of_other_formulas": [{"formula": "Al2GeO5", "space_group": "P-1", "share_of_atoms": 0.615, "formation_energy_eV_per_atom": -2.762, "structure_is_by_analogy": true}, {"formula": "Al2O3", "space_group": "R-3c", "share_of_atoms": 0.385, "formation_energy_eV_per_atom": -3.308, "structure_is_from": "the Materials Project"}], "energy_above_that_mixture_meV_per_atom": 16}, "measured": ["Measured on Al4GeO8 (phase not stated): density 3.63 g/cm³."], "notes_on_the_results": {"notes": ["Through its 6 O, Al1 shares edges with 4 Al, and corners with 5 Al (Al–O–Al 112 to 124°) and 2 Ge. Through its 4 O, Al2 shares corners with 7 Al (Al–O–Al 112 to 124°) and 2 Ge. Through its 6 O, Ge shares edges with 2 Ge, and corners with 8 Al.", "The relaxed crystal is itself among the listed phases, one built by analogy with a form of Ga₄GeO₈.", "No moments survive from a start with parallel spins.", "The band gap is indirect, from a point near k = (0.67, 0, −0.33) to Γ. The least direct gap lies at Γ. Here k is in the reciprocal axes of the conventional cell."]}, "run_times": {"relaxation_and_ground_state": ["The learned potential PET-MAD, first guess at the structure, which DFT may not use (13 atoms): 15 s on 4 vCPUs (AMD EPYC).", "r²SCAN single point, 2 runs (13 atoms): 11 s (80 k-points, spin-polarised) and 13 s (300 k-points) on 4 vCPUs (AMD EPYC).", "r²SCAN relaxation (13 atoms, 80 k-points, 5 steps): 9 s on 4 vCPUs (AMD EPYC).", "r²SCAN single point with band energies (13 atoms, 80 k-points, bands at 157 k-points): 7 s on 16 vCPUs (AMD EPYC).", "r²SCAN single point with band energies (13 atoms, 80 k-points, bands at 16 k-points): 7 s on 4 vCPUs (AMD EPYC).", "Together these used 5.5 vCPU-minutes."]}}